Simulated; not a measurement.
{"formula": "CuHg2BSe4", "space_group": "I-4", "property": "surface energy and work function", "of": {"face": "(0 0 1)", "terminations": ["Cu (out of CuHg), with 2 Se at 1.45 Å beneath it as cut", "Hg (out of CuHg), with 2 Se at 1.45 Å beneath it as cut"]}, "method": {"name": "r²SCAN on a slab", "program": "dft", "known_error": "In our r²SCAN tests, work functions were 0.2 eV too low on average and up to 0.7 (37 faces of 16 crystals), and five elements' mean surface energies within 21% of measurement; compounds' are untested."}, "notes": ["The surface stress is rough: in our test on one face of a metal, it went from 0.8 to 1.9 N/m with the mesh and the thickness.", "The cut shares one plane's atoms unevenly between the two sides, and a face that ends in a whole plane can have very different values.", "The cut breaks 6.0 Cu–Se (2.40 Å) and 6.0 Hg–Se (2.66 Å) bonds per nm², for the two new faces together.", "The slab's two sides differ, so its energy and stress are their means, and any pair of numbers is in the order of the terminations.", "The slab is bare and stoichiometric. A learned potential (PET-OMat) chose its cut and starting positions, from which r²SCAN relaxed it, with its middle held. A reconstruction may have been missed, and no other thickness was tried.", "The values leave out spin–orbit coupling.", "The remaining notes are on the crystal's structure and ground state.", "r²SCAN puts Cu's and Ag's filled d levels too high, so such a compound's gap is typically 0.6 to 1.1 eV too narrow, and can close."], "caution": "Some of these results are doubtful; see the notes after them.", "values": {"mean_surface_energy_J_per_m2": 0.39, "work_function_eV": [5.53, 3.57], "mean_tensile_surface_stress_averaged_over_directions_N_per_m": -0.2, "outer_atoms_move_out_from_slab_middle_A": [{"Cu": -1.26}, {"Hg": -0.93}]}, "structure": {"cell": {"a": 5.775, "c": 10.766}, "sites": [["Cu", "2a", 0, 0, 0], ["Hg", "2b", 0, 0, 0.5], ["Hg", "2c", 0, 0.5, 0.25], ["B", "2d", 0, 0.5, 0.75], ["Se", "8g", 0.1837, 0.2766, 0.8656]], "relaxed_in": "r²SCAN", "starting_structure": "a calculated one from the Alexandria database", "slab": {"atoms": 24, "thickness_A": 16.1, "surface_cell": {"a": 5.78, "b": 5.78, "gamma": 90.0}}}, "ground_state": {"method": "r²SCAN", "program": "dft", "energy_above_hull_meV_per_atom": 38, "magnetic_order": "none"}, "notes_on_the_results": {"notes": ["Relaxing moves Cu atoms by up to 1.3 Å, so the values are of a face that has rearranged, and may no longer end as it was cut.", "The atoms of so soft a crystal can stay where the learned potential left them, with forces under the limit, so the outer atoms' moves are unsure."]}, "run_times": {"this_property": ["The learned potential PET-OMat, first guess at the structure, which DFT may not use (8 atoms): 9 s on 4 vCPUs (AMD EPYC).", "The learned potential PET-OMat, screening and relaxations of candidate slabs, 3 runs (at most 112 atoms): from 90 s (1 face) to 6.0 min (14 faces) on 16 vCPUs, summing to 9.8 min.", "r²SCAN relaxation in a fixed cell, 4 runs (cell with vacuum): from 68 s (24 atoms, 49 k-points, 6 steps) to 9.6 min (96 atoms, 12 k-points, 11 steps) on 16 vCPUs (AMD EPYC), summing to 16 min.", "r²SCAN single point, 8 runs: from 38 s (8 atoms, 1,024 k-points) to 5.6 min (96 atoms, 20 k-points, cell with vacuum) on 16 vCPUs (AMD EPYC), summing to 15 min.", "r²SCAN single point with band energies, 2 runs (cell with vacuum): 78 s (24 atoms, 64 k-points, bands at 20 k-points) and 3.8 min (48 atoms, 40 k-points, bands at 22 k-points) on 16 vCPUs (AMD EPYC).", "Together these used 12 vCPU-hours.", "These runs were for 4 cuts of its faces together."]}}